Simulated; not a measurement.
{"material": "amorphous Al₆₃Si₃₂Ti₅ oxide", "nominal_atomic_percent": {"Al": 23.46, "O": 62.76, "Si": 11.92, "Ti": 1.86}, "how_its_cells_were_made": "The learned potential PET-MAD-S 1.6 cooled 6 melts of about 102 atoms (starting temperature 3500 to 4200 K) at 78 to 93 K/ps, with its pressure corrected to DFT's, to 45% of their starting temperature, and then to 300 K in a few ps. VASP, in r²SCAN+rVV10 without spin, then relaxed each glass's atoms and volume at 0 K. Springs kept the hot anions from pairing. So fast a quench leaves more disorder than a real glass has, and the composition may really crystallise or unmix.", "cell": "Number 6 of 6. One cell's values scatter about the glass's.", "atoms_in_the_cell": {"Al": 24, "O": 64, "Si": 13, "Ti": 1}, "structure": {"method": "A learned potential's quench, last relaxed in r²SCAN+rVV10 by our DFT code.", "cubic_cell_side_angstrom": 10.559, "positions_angstrom": {"Al": [[5.54, 5.61, 1.31], [2.41, 5.68, 2.22], [1.12, 9.98, 6.41], [8.22, 10.2, 10.36], [7.36, 3.15, 2.39], [2.54, 8.4, 3.95], [2.74, 1.76, 10.54], [9.76, 4.55, 5.79], [10.2, 9.01, 1.75], [4.65, 7.06, 5.82], [6.71, 0.32, 7.29], [2.99, 9.6, 1.14], [7.44, 8.26, 7.72], [1.39, 2.64, 6.55], [9.15, 5.33, 0.85], [8.27, 2.51, 10.18], [7.04, 5.91, 6.14], [7.14, 3.54, 7.36], [5.18, 4.79, 3.81], [9.84, 1.82, 8.07], [3.81, 10.2, 5.52], [9.91, 7.21, 6.69], [5.6, 1.33, 0.72], [0.25, 0.51, 0.27]], "O": [[9.32, 0.43, 4.62], [6.41, 4.61, 2.54], [3.21, 2.24, 2.86], [2.35, 6.43, 0.62], [1.15, 7.13, 6.4], [9.92, 7.73, 0.5], [3.11, 3.44, 10.43], [3.95, 0.62, 0.82], [5.78, 6.03, 4.89], [1.34, 1.88, 1.09], [9.77, 1.65, 9.85], [8.33, 3.62, 0.96], [7.18, 9.83, 8.67], [10.21, 5.01, 10.03], [5.61, 2.81, 10.36], [1.57, 4.2, 2.46], [1.64, 6.78, 3.49], [4.26, 3.4, 8.1], [3.96, 8.43, 5.1], [1.71, 0.58, 9.61], [3.99, 6.8, 8.56], [9.95, 5.69, 2.33], [2.56, 9.69, 7.41], [8.59, 0.9, 7.11], [7.44, 8.94, 0.68], [10.07, 9.17, 6.34], [7.58, 6.15, 0.75], [10.12, 8.23, 3.29], [6.65, 7.3, 9.27], [1.76, 5.48, 8.34], [1.35, 4.39, 5.97], [8.53, 2.69, 3.53], [7.92, 4.35, 5.95], [4.12, 5.41, 2.52], [6.32, 5.11, 7.7], [0.63, 1.93, 3.53], [0.54, 3.19, 8.13], [3.06, 1.94, 6.42], [5.4, 7.31, 1.03], [3.47, 5.85, 6.11], [3.33, 8.68, 2.49], [0.61, 1.02, 6.99], [5.17, 5.21, 10.0], [5.83, 7.36, 7.1], [10.1, 2.83, 5.61], [7.41, 9.61, 6.14], [8.34, 3.08, 8.51], [1.21, 9.73, 1.18], [9.15, 7.71, 8.39], [5.02, 3.21, 4.49], [9.84, 9.85, 9.54], [3.92, 1.01, 8.86], [3.27, 9.05, 9.95], [1.06, 7.98, 9.0], [2.02, 9.87, 4.9], [9.93, 6.06, 4.88], [8.16, 7.18, 6.35], [4.92, 0.2, 6.82], [5.9, 1.94, 2.39], [7.26, 1.1, 0.12], [4.6, 0.51, 4.23], [9.41, 10.52, 1.3], [6.13, 2.09, 7.28], [9.92, 5.38, 7.39]], "Si": [[4.49, 3.72, 9.66], [6.83, 7.54, 0.37], [1.97, 5.76, 6.63], [5.53, 6.32, 8.57], [10.13, 8.26, 9.55], [2.88, 10.25, 8.87], [9.74, 1.96, 4.25], [1.67, 2.62, 2.51], [4.39, 1.83, 7.41], [8.89, 10.27, 5.99], [4.64, 1.94, 3.57], [0.27, 4.75, 8.61], [10.48, 6.66, 3.47]], "Ti": [[2.53, 7.12, 9.6]]}}, "density": {"method": "The volume that VASP's r²SCAN+rVV10 gave after the learned potential's quench.", "known_error": "It was 4% from the measured density (root mean square) in 45 oxide glasses and dense films.", "g_per_cm3": 2.94}, "thermal_conductivity": {"method": "Calculated by the harmonic theory of Allen and Feldman, in r²SCAN+rVV10 without spin, by our plane-wave PAW DFT code. That relaxed the cell's atoms again at its volume, to 0.003 eV/Å, and found its force constants by perturbation theory, at 500 eV and Γ. They were interpolated to 4×4×4 wavevectors, with the long-ranged forces of the Born charges. A mode's diffusivity sums its couplings to the others by the heat flux, and we gave that sum's delta function a Gaussian's standard deviation of 1.5 meV, which is four spacings of the lower half of the modes. The modes have Bose–Einstein statistics, and the structure is frozen at every temperature. Anharmonicity, the long free paths of sound waves, any electrons' heat and a film's interfaces are left out.", "known_error": "It usually reads low, and it failed its check on films. For about 55 bulk oxide glasses at room temperature, it gave a median 0.8 of the measured value, and 0.65 to 1.1 for eight in ten. About a quarter of those were measured as diffusivities, which we multiplied by our own heat capacities. For 19 oxide and nitride films the median was 0.8 too, but that range was 0.5 to 1.6, and it predicted the changes between one laboratory's films no better than assuming none. In–Zn and In–Ga–Zn oxides read 0.45 to 0.75, and no oxide of Hf or Zr could be checked. Other temperatures are nearly unchecked, and the cold values can be much lower still, as Si₃N₄'s was at 100 K.", "at_300_k_w_per_m_k": 1.17, "along_x_y_and_z_at_300_k_w_per_m_k": [1.28, 1.21, 1.02], "by_temperature_w_per_m_k": {"100 K": 0.496, "150 K": 0.746, "200 K": 0.932, "250 K": 1.07, "300 K": 1.17, "400 K": 1.31, "500 K": 1.39, "600 K": 1.44}}, "dielectric_response": {"method": "Perturbation theory in r²SCAN+rVV10 by our DFT code, on a shifted 2×2×2 mesh, with the ions' part from the harmonic modes at Γ. One soft mode can dominate that part in a cell.", "known_error": "These weren't themselves checked against measurements. In 356 oxide cells both constants were a median 2% above those of a method in VASP, whose static constant erred by about 25% against measured oxides. That one was 1.6 to 1.8 times too high for five of nine films with much La or Zr, and only 0.4 to 0.6 of the four highest measured constants, those of Nb₂O₅, SrTa₂O₆, LaLuO₃ and a bismuth borate.", "electronic_dielectric_constant": 2.68, "static_dielectric_constant": 7.93, "mean_born_charges_e": {"Al": 2.8, "O": -1.76, "Si": 3.21, "Ti": 3.95}}, "run_times": ["r²SCAN+rVV10 relaxation, perturbation theory with a field and Allen–Feldman sums in our DFT code (102 atoms): 284 s on 16 vCPUs (AMD EPYC)."]}